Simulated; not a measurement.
{"formula": "C5H11NO", "space_group": "P2_1/c", "property": "effective masses", "method": {"name": "r²SCAN+rVV10 without spin–orbit coupling or phonons, as the bare bands' conductivity masses, averaged over each edge's carriers at 300 K", "program": "The DFT code and BoltzTraP2 26.3.1"}, "notes": ["A carrier's mass is the harmonic mean over directions.", "The distance to the next band is the least at one k-point, among the states within 0.1 eV of the edge.", "A density-of-states mass gives the effective density of states at 300 K, and can lie under the conductivity mass where a band isn't parabolic.", "Values are capped at 50 mₑ. A heavier mass is only rough, and the interpolation's noise can make it far too light.", "Coordinates of k are in the reciprocal axes of the conventional cell.", "The remaining notes are on the crystal's structure and ground state.", "In a crystal of molecules, the gap in r²SCAN+rVV10 was typically 35 to 45% narrower than by G₀W₀ in our tests."], "caution": "Some of these results are doubtful; see the notes after them.", "values": {"electron_mass_mₑ": 16, "electron_masses_by_direction_mₑ": {"along c": 9.1, "along b": 13, "normal to the bc plane": "over 50"}, "electron_density_of_states_mass_mₑ": 18, "effective_density_of_conduction_states_at_300_K_per_cm3": 2e+21, "conduction_bottom_at": "near k = (0.37, 0.27, −0.47)", "distance_to_the_next_conduction_band_eV": 0.0, "hole_mass_mₑ": 31, "hole_masses_by_direction_mₑ": {"along c": 14, "along b": 48, "normal to the bc plane": "over 50"}, "hole_density_of_states_mass_mₑ": 18, "effective_density_of_valence_states_at_300_K_per_cm3": 2e+21, "valence_top_at": "Γ", "distance_to_the_next_valence_band_eV": 0.0}, "structure": {"cell": {"a": 10.807, "b": 5.643, "c": 9.674, "beta": 104.69}, "sites": [["C", "4e", 0.1023, 0.0159, 0.3433], ["C", "4e", 0.1428, 0.2033, 0.4591], ["C", "4e", 0.2466, 0.1321, 0.934], ["C", "4e", 0.2898, 0.5427, 0.5561], ["C", "4e", 0.3822, 0.7289, 0.5311], ["H", "4e", 0.0269, 0.5969, 0.8638], ["H", "4e", 0.0658, 0.0971, 0.2384], ["H", "4e", 0.0594, 0.1903, 0.9657], ["H", "4e", 0.1829, 0.5966, 0.8371], ["H", "4e", 0.177, 0.1171, 0.5634], ["H", "4e", 0.2105, 0.0355, 0.8336], ["H", "4e", 0.2069, 0.6365, 0.5759], ["H", "4e", 0.3287, 0.2358, 0.9214], ["H", "4e", 0.3334, 0.0504, 0.1561], ["H", "4e", 0.4058, 0.6372, 0.2335], ["H", "4e", 0.4856, 0.4849, 0.1215], ["O", "4e", 0.4119, 0.7561, 0.9151], ["N", "4e", 0.4274, 0.6197, 0.1375]], "relaxed_in": "r²SCAN+rVV10", "starting_structure": "a measured one from the Crystallography Open Database"}, "ground_state": {"method": "r²SCAN+rVV10", "program": "dft", "energy_above_hull_meV_per_atom": 50, "magnetic_order": "none"}, "notes_on_the_results": {"notes": ["Electrons, whose edge lies at a point near k = (0.37, 0.27, −0.47): 9.07 mₑ along c, 13.1 along b and 200 normal to the bc plane, with a harmonic mean of 15.6. Their density-of-states mass, with all bands and valleys, is 18.3 mₑ. At the edge's own wavevector, the next band lies 0.01 eV higher. Among the states within 0.1 eV of the edge, that vertical distance falls to zero.", "Holes, whose edge lies at Γ: 13.5 mₑ along c, 48.4 along b and 1200 normal to the bc plane, with a harmonic mean of 31.3. Their density-of-states mass, with all bands and valleys, is 18.5 mₑ. At the edge's own wavevector, the next band lies 0.12 eV lower. Among the states within 0.1 eV of the edge, that vertical distance falls to zero.", "HSE06 puts the valence top at zone-boundary point k = (0.5, 0, 0), so the holes' masses may differ from these.", "The remaining notes are on the crystal's structure and ground state.", "Its volume ends 7% smaller than in the measured structure from which it began. The calculation leaves out thermal and zero-point expansion.", "Learned potentials relaxed some other structures of this formula and put them higher, and DFT didn't calculate them, so one may still be lower."], "on_the_method": {"known_error": "We have no test on crystals of molecules or on bands as narrow as its electrons' and holes', whose masses depend strongly on the functional, and whose real carriers often hop as small polarons."}}, "run_times": {"this_property": ["r²SCAN+rVV10 single point with band energies, 6 runs (72 atoms, 16 k-points): from 10 s (bands at 1 k-point) to 90 s (bands at 320 k-points) on 16 vCPUs, summing to 3.4 min.", "BoltzTraP2, band interpolation and Boltzmann transport (72 atoms, 10 bands, 251 irreducible k-points): 4 s on 4 vCPUs (AMD EPYC).", "Together these used 55 vCPU-minutes."]}}